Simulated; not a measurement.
{"formula": "K4PH", "space_group": "C2/c", "property": "refractive index and optical absorption", "method": {"name": "r²SCAN+rVV10 by independent particles, moved to HSE06's gap, without excitons, local fields, phonons or spin–orbit coupling", "program": "dft", "known_error": "In our tests on 54 crystals with direct gaps over 1.2 eV, it missed the refractive index measured below the gap by 3% on average, while Abbe numbers were about a quarter too high, and absorption near the edge was often only half the measured."}, "notes": ["The onsets share the error of HSE06's gap. In our tests on 150 semiconductors to which it gave 1 to 4 eV, HSE06 missed the measured gap by 0.3 eV on average, and was up to about 1 eV too narrow in ionic ones.", "Coordinates of k are in the reciprocal axes of the conventional cell."], "caution": "The crystal's structure or ground state is in some doubt; see the notes after the results.", "structure": {"cell": {"a": 9.632, "b": 15.564, "c": 7.085, "beta": 128.26}, "sites": [["K", "8f", 0.1411, 0.2063, 0.1222], ["K", "8f", 0.2313, 0.4729, 0.2595], ["P", "4e", 0, 0.6319, 0.25], ["H", "4e", 0, 0.0769, 0.25]], "relaxed_in": "r²SCAN+rVV10", "starting_structure": "a calculated one from the Alexandria database"}, "values": {"refractive_index_at_long_wavelengths": 2.31, "electronic_permittivity": 5.33, "refractive_index_at_589_nm": 2.19, "refractive_index_at_589_nm_by_polarisation": {"at 9° from a": 2.19, "along b": 1.94, "nearly perpendicular to the ab plane": 2.43}, "birefringence_at_long_wavelengths": 0.216, "birefringence_at_589_nm": 0.488, "abbe_number": null, "onset_of_direct_absorption_at_1_per_μm_eV": 1.3, "onset_above_band_gap_eV": 0.1, "onset_of_direct_absorption_at_10_per_μm_eV": 1.48, "direct_absorption_at_589_nm_per_μm": 20, "efficiency_of_an_ideal_solar_cell_0.5_μm_thick_by_direct_absorption_percent": 29.7}, "ground_state": {"method": "r²SCAN+rVV10", "program": "dft", "energy_above_hull_meV_per_atom": 56, "magnetic_order": "none"}, "notes_on_the_results": {"notes": ["Every transition is moved up by 0.34 eV, which makes the least direct gap 1.29 eV, as in HSE06. The band gap in HSE06 is 1.20 eV, and without phonons nothing is absorbed between the two.", "The transition across r²SCAN+rVV10's least direct gap, at a point near k = (0.25, 0, 0.01), is weak: its Kane energy 2|p|²/m is 0.38 eV, as a mean over polarisations. The first transition at that point whose mean Kane energy is 1 eV or more lies 0.25 eV higher.", "Some polarisation reaches 1 per μm at 1.29 eV, and at 1.43 eV all of them do, a spread of 0.14 eV. The first polarisation lies along b and the last at 17° from a, 90° apart.", "Up to 8 eV, the mean ε₂, smoothed by 0.1 eV, has peaks of 6.2 at 1.6 eV, 4.5 at 2.6 eV and 3.4 at 4.3 eV.", "Light of 589 nm lies above the direct gap, so the index there is the real part of a complex one, which we haven't tested and which can change fast with the wavelength. The mean index doesn't rise from 656 nm to 486, where it is 2.26 and 2.20, so it has no Abbe number.", "Sunlight (AM1.5G) offers 39.9 mA/cm² above the band gap of 1.20 eV, of which a film 500 nm thick on a mirror, with no reflection at its front, absorbs 35.6 by direct transitions. With only the radiative loss of a perfect absorber with that gap, a film's efficiency would be 29.7%.", "The remaining notes are on the crystal's structure and ground state.", "At its size, the gap in r²SCAN+rVV10 is typically 20 to 40% too narrow, by our tests, and can be under half the real one."]}, "run_times": {"this_property": ["HSE06 single point with band energies (12 atoms, 45 k-points, bands at 8 k-points): 17 s on 32 vCPUs (Intel Xeon).", "r²SCAN+rVV10 single point with independent-particle optics (12 atoms, 90 k-points, 114 bands, k·p interpolation between the k-points): 12 s on 16 vCPUs (AMD EPYC).", "r²SCAN+rVV10 single point with independent-particle optics (12 atoms, 90 k-points, 1 k-point for the optics, 21 empty bands): 15 s on 16 vCPUs (Intel Xeon).", "Together these used 16 vCPU-minutes."]}}